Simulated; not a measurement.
{"formula": "BaPt2Zn9", "space_group": "I4_1/amd", "property": "Bader charges", "method": {"name": "r²SCAN, with Bader's analysis of the density", "program": "our DFT code", "known_error": "In our tests on over 100 crystals, our DFT code's and VASP's mean charges of an element differed by 0.01 e in the median, and by about 0.3 e at most, in perchlorates, where our DFT code's match a calculation with all the electrons."}, "notes": ["Sites are numbered by element in the order of the structure's list, and are given only where an element's atoms differ by 0.05 e or more.", "A Bader charge is not an oxidation state: in a salt it's usually smaller, and in an alloy it also counts how the atoms share the space.", "Our own script averages the atoms' charges, and gives any maximum of the density on a bond between two like atoms of a non-metal or metalloid to those atoms.", "Electrons between the atoms, as in an electride, count as an atom's unless the density has a maximum there.", "The values leave out spin–orbit coupling."], "structure": {"origin_choice": 2, "cell": {"a": 10.725, "c": 6.998}, "sites": [["Ba", "4a", 0, 0.75, 0.125], ["Pt", "8d", 0, 0, 0.5], ["Zn", "4b", 0, 0.25, 0.375], ["Zn", "32i", 0.1248, 0.0408, 0.1884]], "relaxed_in": "r²SCAN", "starting_structure": "a calculated one from the Alexandria database"}, "values": {"mean_charges_e": {"Ba": 1.2, "Pt": -1.24, "Zn": 0.14}, "charges_of_unlike_sites_e": {"Zn1": 0.38, "Zn2": 0.11}, "mean_basin_volumes_Å3": {"Ba": 24.5, "Pt": 22.3, "Zn": 14.7}}, "ground_state": {"method": "r²SCAN", "program": "our DFT code", "energy_above_hull_meV_per_atom": 0, "magnetic_order": "none"}, "run_times": {"this_property": ["Our DFT code, r²SCAN single point with Bader charges (24 atoms, 256 k-points): 42 s on 16 vCPUs (Intel Xeon)."]}}